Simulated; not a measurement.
{"formula": "Mn(PF6)2", "space_group": "P-1", "property": "one free layer's structure and bands, and the energy to peel it off the crystal", "method": {"name": "r²SCAN+U+rVV10 (U = 1.7 eV on Mn), with HSE06 for the gap that is marked so", "program": "dft", "known_error": "Layers with moments or a Hubbard U are all but untested against measurement, and in our tests of r²SCAN+rVV10 on others its exfoliation energies lay within the wide scatter of measurements for three crystals and 35% under the one measurement for a fourth, the gaps of 11 monolayers were on average a fifth narrower than tunnelling spectra give on a substrate (which itself narrows them), and the ionisation energies of three dichalcogenides were within 0.15 eV of the usual values on a substrate, so that with the narrow gaps their affinities came out 0.4 to 0.6 eV too large, while wide-gap BN's ionisation energy was 1.5 eV too small. Those tests were all without HSE06."}, "notes": ["The gap is called direct or indirect in the zone of the layer's magnetic cell.", "Here k is in the reciprocal vectors of the layer's cell.", "The layer's gap and levels depend on the Hubbard U, and on the program: in our tests on three such layers, two programs' gaps differed by 0.03 to 0.5 eV.", "The layer's values leave out spin–orbit coupling.", "The free layer keeps the order of spins that it has within the crystal, and no other was tried.", "The shortest contact between the crystal's layers is F–F.", "The layer was relaxed with about 14 Å of vacuum between its images, keeping its symmetry, and wasn't tested for distortions or unstable vibrations. Its cell is converged to about 0.3% by its stress, with any steps made between relaxations in fixed cells.", "The space group and the ground state are the bulk crystal's, as are the sizes of the errors in the later notes, though their warnings about the method hold for the layer too.", "The remaining notes are on the crystal's structure and ground state.", "In our tests on five chlorides and bromides, the gap in r²SCAN with a U was up to 1.5 eV too narrow. We have tested no fluoride, whose gap may be several eV too narrow.", "r²SCAN+U+rVV10 can choose the wrong magnetic order, or give one to a crystal that really has none."], "caution": "Some of these results are doubtful; see the notes after them.", "values": {"exfoliation_energy_meV_per_Å2": 14.1, "exfoliation_energy_meV_per_atom": 21, "layer_band_gap_eV": 6.1, "layer_gap_is_direct": null, "layer_least_direct_gap_eV": 6.1, "layer_least_direct_gap_at": "k = (0.5, 0)", "layer_band_gap_hse06_eV": 7.37, "layer_ionisation_energy_eV": 9.59, "layer_electron_affinity_eV": 3.5, "layer_magnetic_order": "antiferromagnetic", "layer_thickness_between_outermost_nuclei_Å": 6.64, "layer_strain_when_freed_percent": {"least": -0.8, "greatest": 0.5}, "layer_spacing_in_the_crystal_Å": 7.77, "shortest_contact_between_layers_Å": 2.83}, "structure": {"free_layer": {"layer_group_in_its_standard_setting": "p-1", "cell": {"a": 4.773, "b": 9.188, "gamma": 89.78}, "columns": ["element", "x", "y", "height_Å", "moment_within_its_sphere_μB"], "atoms": [["Mn", 0.0, 0.0, 0.0, 4.31], ["Mn", 0.5, 0.5, 0.0, -4.31], ["P", 0.4903, 0.1839, -2.055, 0.0], ["P", 0.9903, 0.6838, -2.055, 0.0], ["P", 0.0097, 0.3161, 2.055, 0.0], ["P", 0.5097, 0.8162, 2.055, 0.0], ["F", 0.1401, 0.7431, -3.318, 0.0], ["F", 0.6401, 0.2432, -3.318, 0.0], ["F", 0.3579, 0.049, -2.766, 0.0], ["F", 0.8579, 0.549, -2.766, 0.0], ["F", 0.2217, 0.2819, -2.213, 0.0], ["F", 0.7217, 0.7819, -2.213, 0.0], ["F", 0.2735, 0.5853, -1.662, -0.02], ["F", 0.7734, 0.0853, -1.662, 0.02], ["F", 0.136, 0.8156, -1.119, 0.02], ["F", 0.636, 0.3156, -1.119, -0.02], ["F", 0.3593, 0.1216, -0.575, 0.02], ["F", 0.8593, 0.6216, -0.575, -0.02], ["F", 0.1407, 0.3784, 0.575, -0.02], ["F", 0.6407, 0.8784, 0.575, 0.02], ["F", 0.364, 0.6844, 1.119, -0.02], ["F", 0.864, 0.1844, 1.119, 0.02], ["F", 0.2266, 0.9147, 1.662, 0.02], ["F", 0.7266, 0.4147, 1.662, -0.02], ["F", 0.2783, 0.2181, 2.213, 0.0], ["F", 0.7783, 0.7181, 2.213, 0.0], ["F", 0.1421, 0.4511, 2.766, 0.0], ["F", 0.6421, 0.951, 2.766, 0.0], ["F", 0.3599, 0.7569, 3.318, 0.0], ["F", 0.8599, 0.2569, 3.318, 0.0]], "relaxed_in": "r²SCAN+U+rVV10 (U = 1.7 eV on Mn)"}, "bulk_crystal": {"cell": {"a": 4.787, "b": 5.199, "c": 8.165, "alpha": 74.35, "beta": 90.19, "gamma": 62.11}, "sites": [["Mn", "1a", 0, 0, 0], ["P", "2i", 0.2504, 0.5103, 0.7375], ["F", "2i", -0.0039, 0.7179, 0.574], ["F", "2i", 0.0045, 0.712, 0.8562], ["F", "2i", 0.0791, 0.2895, 0.788], ["F", "2i", 0.4157, 0.7145, 0.7163], ["F", "2i", 0.5057, 0.714, 0.3522], ["F", "2i", 0.5039, 0.7171, 0.0714]], "relaxed_in": "r²SCAN+U+rVV10 (U = 1.7 eV on Mn)", "starting_structure": "a guess, made by putting other elements into another crystal's structure, and relaxing or resizing it with learned potentials"}}, "ground_state": {"method": "r²SCAN+U+rVV10", "program": "dft", "energy_above_hull_meV_per_atom": 0, "magnetic_order": "antiferromagnetic"}, "notes_on_the_results": {"notes": ["The layer's gap comes out indirect, with its valence top at Γ and its conduction bottom at k = (0.5, 0), but by under 0.1 eV, too little for the method to settle.", "In HSE06, by the DFT code, at the same positions and without spin–orbit coupling, the layer's gap is 7.37 eV. The crystal's gap in HSE06 is 7.36 eV.", "The cell given is the layer's magnetic one, with 2 times the area of its chemical cell."]}, "run_times": {"this_property": ["r²SCAN+U+rVV10 single point, 10 runs (30 atoms, spin-polarised): from 14 s (15 k-points, cell with vacuum) to 20 s (60 k-points) on 16 vCPUs (AMD EPYC), summing to 2.8 min.", "r²SCAN+U+rVV10 relaxation in a fixed cell, 6 runs (30 atoms, 15 k-points, spin-polarised, cell with vacuum): from 18 s to 25 s (both of those: 6 steps) on 16 vCPUs (AMD EPYC), summing to 2.1 min.", "r²SCAN+U+rVV10 single point with band energies, 2 runs (30 atoms, 15 k-points, spin-polarised, cell with vacuum): 35 s (bands at 28 k-points) and 62 s (bands at 53 k-points) on 16 vCPUs (AMD EPYC).", "HSE06 single point with band energies (30 atoms, 8 k-points, bands at 2 k-points, spin-polarised, cell with vacuum): 48 s on 32 vCPUs (AMD EPYC).", "HSE06 single point with band energies (30 atoms, 16 k-points, bands at 4 k-points, spin-polarised): 54 s on 16 vCPUs (AMD EPYC).", "Together these used 2.4 vCPU-hours."]}}